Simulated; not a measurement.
{"formula": "CuCoGaO4", "space_group": "Imma", "property": "magnetic ground state among collinear orders", "method": {"name": "r²SCAN+U (U = 3 eV on Cu and 2.3 eV on Co)", "program": "dft", "known_error": "On oxides and halides with a U in our tests, it told rightly whether a magnet has a net moment or is an antiferromagnet in 158 of 184, missed measured ordered moments by 0.3 μB on average, and gave an order to 10 of 11 that really have none. Its competing phases and elements may have used any of our builds. Put on one zero, their energies agreed within 0.13 meV per atom in nine of ten, but about one magnetic run in fifty ended in another state."}, "notes": ["The moments are spins alone, and a site's is that within a sphere whose radius is about 0.4 of its atom's shortest bond.", "A label such as O1 counts that element's sites, in the structure's order.", "In our tests on ten oxides and oxychlorides of divalent Cu, the gap in r²SCAN with a U missed measured ones by 0.4 eV on average, and was from 1.0 too narrow to 0.4 too wide.", "Where Cu is beyond divalent, the gap and the moments can be false: r²SCAN with a U gave both to LaCuO₃, whose films are paramagnetic metals (Wang et al., arXiv:2504.07369, 2025)."], "caution": "Some of these results are doubtful; see the notes after them.", "structure": {"cell": {"a": 5.87, "b": 5.873, "c": 8.319}, "sites": [["Cu", "4c", 0.25, 0.25, 0.25], ["Co", "4e", 0, 0.25, 0.6248], ["Ga", "4a", 0, 0, 0], ["O", "8h", 0, 0.0193, 0.2378], ["O", "8i", 0.2257, 0.25, 0.0097]], "relaxed_in": "r²SCAN+U (U = 3 eV on Cu and 2.3 eV on Co)", "starting_structure": "a calculated one from the Alexandria database"}, "values": {"magnetic_order": "antiferromagnetic", "kind_of_order_is_decided_in_this_method": true, "net_moment_μB_per_formula_unit": 0.0, "site_moments_μB": {"Cu": [0.95, -0.95], "Co": [2.48, -2.48], "O1": [0.23, -0.23], "O2": [0.17, -0.17]}, "list_of_orders": [{"order": "the ground state's order (spins opposed in none of the Cu–Cu pairs at 2.93 Å, 2/3 of the Co–Cu pairs at 3.45 Å and half of the Co–Co pairs at 3.60 Å)", "energy_meV_per_magnetic_atom": -49}, {"order": "Co opposed to Cu (spins opposed in none of the Cu–Cu pairs at 2.93 Å, all of the Co–Cu pairs at 3.45 Å and none of the Co–Co pairs at 3.60 Å)", "energy_meV_per_magnetic_atom": -42}, {"order": "spins opposed in none of the Cu–Cu pairs at 2.93 Å, 2/3 of the Co–Cu pairs at 3.45 Å and 3/4 of the Co–Co pairs at 3.60 Å", "energy_meV_per_magnetic_atom": -41}, {"order": "spins opposed in all of the Cu–Cu pairs at 2.93 Å, half of the Co–Cu pairs at 3.45 Å and half of the Co–Co pairs at 3.60 Å", "energy_meV_per_magnetic_atom": -21}, {"order": "parallel spins", "energy_meV_per_magnetic_atom": 0}]}, "ground_state": {"method": "r²SCAN+U", "program": "dft", "energy_above_hull_meV_per_atom": 61}, "notes_on_the_results": {"notes": ["By their coarse meshes of k-points, the list's energies can be several meV off.", "Spins are parallel out to 2.93 Å, and opposed in 2/3 of the Co–Cu pairs at 3.44 Å and in half of the Co–Co pairs at 3.60 Å. The spins form alternating (010) layers, 2.9 Å apart.", "This is the lowest state found from 14 collinear starts. The list's distances and energies, per Cu or Co atom, are from rougher runs with fewer k-points, on the structure relaxed from parallel spins. With the two compared states relaxed and with the full k-points, this state lies 50 meV per Cu or Co atom below parallel spins. The list leaves out further states, from −30 up. In the list, the states at −42 and 0 are metals.", "The electrons with a U may settle in several states, and this is the lowest that a search found in this cell."]}}